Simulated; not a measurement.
{"formula": "HfCl3", "space_group": "P6_3/mcm", "property": "band gap", "method": {"name": "HSE06, without phonons or spin–orbit coupling, but for the values that name the coupling", "program": "dft", "known_error": "In our tests HSE06 closed several narrow gaps, of up to 0.3 eV, and an optical one of 0.75 eV. A zero can also be false where the real crystal has a lower symmetry."}, "notes": ["The calculation keeps the crystal's symmetry, so it could miss a gap that needs orbitals or charges to order, or atoms to pair."], "caution": "The crystal's structure or ground state is in some doubt; see the notes after the results.", "values": {"band_gap_eV": 0.0, "band_gap_with_spin_orbit_eV": 0.0}, "structure": {"cell": {"a": 6.324, "c": 5.927}, "sites": [["Hf", "2b", 0, 0, 0], ["Cl", "6g", 0.3219, 0, 0.25]], "relaxed_in": "r²SCAN+rVV10", "starting_structure": "a calculated one from the Alexandria database"}, "ground_state": {"method": "r²SCAN+rVV10", "program": "dft", "energy_above_hull_meV_per_atom": 38, "band_gap_eV": 0.0, "band_gap_with_spin_orbit_eV": 0.0, "magnetic_order": "none"}, "notes_on_the_results": {"notes": ["The bands touch, cross or nearly do, so any gap is under 0.05 eV.", "The band edges aren't followed once the gap has closed, so how far the bands overlap or have crossed is unknown.", "When HSE06 is made self-consistent with spin–orbit coupling, any gap is still under 0.05 eV.", "The remaining notes are on the crystal's structure and ground state.", "The ground state's bands, in r²SCAN+rVV10, touch or overlap only slightly, and that functional can close a real gap.", "Spin–orbit coupling takes the ground state's density of states at the Fermi level from 0.10 to 0.16 per eV per atom."]}, "run_times": {"this_property": ["HSE06 single point with band energies (8 atoms, 5×5×5 k-mesh, bands at 7 k-points): 24 s on 16 vCPUs (AMD EPYC).", "HSE06+SOC single point with band energies (8 atoms, 5×5×5 k-mesh, bands at 3 k-points): 5.7 min on 32 vCPUs (Intel Xeon).", "Together these used 3.1 vCPU-hours."]}}